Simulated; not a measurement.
{"fragment": "SiClN(CH3)2", "formula": "SiC2H6NCl", "face": "CoSi₂(111)", "about": "Part of a network of reactions for the thermal atomic layer deposition of CoSi2 on itself. The slab was cut from the crystal at rev-vdW-DF2's lattice (a = 5.349 Å), and is 10.7 Å thick, with its lowest 50% of atoms held and Si outermost. In rev-vdW-DF2 it had the lowest surface energy of 18 endings of 9 low-index faces that aren't polar, each in its smallest cell, at chemical potentials midway between those of the film's equilibria with its two neighbouring solids. In rev-vdW-DF2's tests of this slab with Cl, CO and an adatom, a finer k-mesh than the energies' moved an energy of adsorption by up to 0.02 eV (1.6%), a wider cell (where the site was the same) by 0.01 eV (1.2%), and more held layers by 0.09 eV (7.5%), where the percentages are of those energies' mean size.", "method": "Plane-wave PAW DFT. rev-vdW-DF2 made the structures and vibrations, from starts that learned potentials proposed, and r²SCAN+rVV10, optB88-vdW and RPBE are single points on those structures. optB88-vdW is close kin to rev-vdW-DF2, so their agreement shows little, and RPBE has no dispersion, so it binds large fragments too weakly. A star marks what is adsorbed. Each fragment is alone in its cell on a clean face, where a film that grows is crowded and rough. Energies are electronic, with no zero-point energy unless they say so. The slab is Co36Si72, with its lowest 54 atoms held, in a cell of 1.12 nm² by 27.5 Å, with a dipole correction. Its k-mesh is 2×2 shifted for structures and 3×3 shifted for energies, which are extrapolated from a Gaussian smearing of 0.2 eV. Each energy had a search for lower electronic states. rev-vdW-DF2's also tested for a magnet, and the other methods have spin only where it found one. Free molecules and solids were relaxed in rev-vdW-DF2 too, in cells and meshes of their own, and each method has one cutoff for them and the slab. Atoms count as bonded within 1.22 times the sum of their covalent radii plus 0.1 Å, and hollows of different stacking aren't told apart. Wavenumbers are with the slab held still, so by the reduced mass the stretch of a bond to one of its atoms is too low, by up to about half where that atom is much the lighter.", "search": "The learned potential PET-MAD relaxed 112 starts, which were made by docking it at random sites. It then tried 96 changes to the lowest. Another learned potential relaxed 144 more starts. DFT relaxed 2 of the proposed structures.", "known_errors": ["Against 9 binding energies of H, O and small molecules on Ru, Rh and Ir, derived from measurements, the mean absolute error was 0.33 eV (29% of the mean size) in rev-vdW-DF2, 0.49 (43%) in r²SCAN+rVV10, 0.33 (29%) in optB88-vdW and 0.29 (25%) in RPBE. In rev-vdW-DF2, all of them were too strong. RPBE's error is mostly that of NH₃ and two alkanes, which it binds too weakly or not at all. In rev-vdW-DF2, 7 differences between them of over 0.2 eV (0.61 on average) were 25% off, and 100% had the right sign. So rev-vdW-DF2 missed our pass mark (0.2 eV and 25%, with differences under 50% off and 85% right in sign). Trends between faces are barely tested. No measured case had a halogen, a precursor or a large ligand, or was on Mo or a compound.", "A random 75 early fragments were searched again, about three times as hard and from another seed. In rev-vdW-DF2 that found a state over 0.1 eV lower (3% of a mean formation energy) in 6 of them, by at most 0.8 eV. The larger ones among them had had about 50 to 65 starts on PET-MAD, where later ones have 112."], "first_starts_that_became_something_else_on_PET-MAD": {"SiN(CH3)2* + Cl*": 2, "N(CH3)2* + Cl* + Si*": 1}, "formation_energy_eV": {"reaction": "2 CH4(g) + NH3(g) + SiH4(g) + HCl(g) → SiClN(CH3)2* + 5 H2(g)", "rev-vdW-DF2": -0.61, "r²SCAN+rVV10": -0.62, "optB88-vdW": -0.6, "RPBE": 1.01, "range": "1.63 eV, 230% of their mean size (0.02 eV without RPBE)", "signs": "differ, but only by RPBE's"}, "in_rev-vdW-DF2": {"bonded": "N to 1 Si; Si to 1 Co and 3 Si", "bonds_to_the_slab_Å": {"N5–Si(s)": [2.06], "Si10–Co(s)": [2.18], "Si10–Si(s)": [2.36, 2.78, 2.88]}, "own_bonds_Å": {"C1–N5": 1.49, "N5–C6": 1.48, "N5–Si10": 1.86, "Si10–Cl11": 2.09}, "bader_charge_e": -0.11, "bader_charges_e": {"C1": 0.27, "N5": -1.48, "C6": 0.29, "Si10": 1.36, "Cl11": -0.74}, "work_function_eV": {"clean": 5.15, "with_it": 4.33}, "d_band_centre_of_the_bonded_atoms_when_clean_eV": -1.26, "largest_move_of_a_slab_atom_Å": 0.16, "wavenumbers_cm-1": "63 73 80 123 173 181 206 217 234 272 306 369 437 540 551 869 1001 1071 1097 1140 1207 1385 1411 1414 1425 1435 1443 2932 2936 3004 3016 3019 3030", "poses_and_their_eV_above_it_on_the_structures_mesh": [["N to 1 Si; Si to 1 Co and 3 Si", 0.0], ["N to 1 Si; Si to 1 Co and 2 Si", 0.27]], "structure_Å": "C1 0.00 0.00 2.77; H2 0.04 -0.42 3.79; H3 -0.14 1.09 2.82; H4 -0.85 -0.44 2.23; N5 1.27 -0.29 2.05; C6 2.42 0.23 2.82; H7 3.36 -0.01 2.31; H8 2.34 1.33 2.90; H9 2.43 -0.21 3.83; Si10 1.36 -2.07 1.49; Cl11 0.76 -3.18 3.15; Si(s) 1.10 0.32 0.09; Co(s) 0.98 -1.90 -0.65; Si(s) -0.90 -3.01 -0.02; Si(s) 3.06 -2.99 0.13"}, "run_times": ["a search for a fragment's poses with the learned potential PET-MAD (119 atoms): 2,549 s on 16 vCPUs (Intel Xeon).", "relaxations with a learned potential, and not DFT (119 atoms): 29 s on one shared H100.", "rev-vdW-DF2 relaxation of a slab, 3 runs (108 to 119 atoms): 32 to 110 s each on 16 vCPUs (AMD EPYC).", "rev-vdW-DF2 single point on a slab, with a search for lower electronic states, 3 runs (108 to 119 atoms): 19 to 297 s each on 16 vCPUs (AMD EPYC).", "r²SCAN+rVV10 single point on a slab, with a search for lower electronic states, 2 runs (108 to 119 atoms): 115 to 243 s each on 16 vCPUs (AMD EPYC, Intel Xeon).", "optB88-vdW single point on a slab, with a search for lower electronic states, 2 runs (108 to 119 atoms): 45 to 54 s each on 16 vCPUs (AMD EPYC).", "RPBE single point on a slab, with a search for lower electronic states, 2 runs (108 to 119 atoms): 34 to 152 s each on 16 vCPUs (AMD EPYC, Intel Xeon).", "rev-vdW-DF2 force constants of an adsorbate by finite differences in the DFT code, 2 runs (119 atoms): 381 to 785 s each on 16 vCPUs (AMD EPYC)."]}